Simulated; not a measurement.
{"formula": "LiFe3Cl8", "space_group": "C2/m", "property": "magnetic ground state among collinear orders", "method": {"name": "r²SCAN+U+rVV10 (U = 2.5 eV on Fe)", "program": "dft", "known_error": "On oxides and halides with a U in our tests, it told rightly whether a magnet has a net moment or is an antiferromagnet in 158 of 184, missed measured ordered moments by 0.3 μB on average, and gave an order to 10 of 11 that really have none. Its competing phases and elements may have used any of our builds. Put on one zero, their energies agreed within 0.13 meV per atom in nine of ten, but about one magnetic run in fifty ended in another state."}, "notes": ["The moments are spins alone, and a site's is that within a sphere whose radius is about 0.4 of its atom's shortest bond.", "A label such as Fe1 counts that element's sites, in the structure's order.", "In our tests on five chlorides and bromides, the gap in r²SCAN with a U was up to 1.5 eV too narrow."], "caution": "Some of these results are doubtful; see the notes after them.", "values": {"magnetic_order": "antiferromagnetic", "kind_of_order_is_decided_in_this_method": true, "net_moment_μB_per_formula_unit": 0.0, "site_moments_μB": {"Fe1": [4.06, -4.06], "Fe2": [3.61, -3.61], "Cl1": [0.09, -0.09], "Cl2": [0.15, -0.15], "Cl3": [0.13, -0.13]}, "list_of_orders": [{"order": "the ground state's order (spins opposed in none of the Fe2–Fe2 pairs at 3.56 Å, none of the Fe1–Fe2 pairs at 3.58 Å, all at 6.14 Å, all of the Fe2–Fe2 pairs at 6.17 Å, none of the Fe1–Fe2 pairs at 6.18 Å and none of the Fe2–Fe2 pairs at 6.20 Å)", "energy_meV_per_magnetic_atom": -2.0}, {"order": "parallel spins", "energy_meV_per_magnetic_atom": 0}, {"order": "spins opposed in all of the Fe2–Fe2 pairs at 3.56 Å, half of the Fe1–Fe2 pairs at 3.58 Å, half at 6.14 Å, none of the Fe2–Fe2 pairs at 6.17 Å, half of the Fe1–Fe2 pairs at 6.18 Å and none of the Fe2–Fe2 pairs at 6.20 Å", "energy_meV_per_magnetic_atom": 2.3}]}, "structure": {"cell": {"a": 12.4, "b": 7.126, "c": 7.084, "beta": 125.23}, "sites": [["Li", "2a", 0, 0, 0], ["Fe", "2b", 0, 0.5, 0], ["Fe", "4e", 0.25, 0.25, 0], ["Cl", "4i", 0.2472, 0, 0.2287], ["Cl", "4i", 0.2594, 0, 0.756], ["Cl", "8j", 0.0038, 0.2618, 0.7658]], "relaxed_in": "r²SCAN+U+rVV10 (U = 2.5 eV on Fe)", "starting_structure": "a guess, made by putting other elements into another crystal's structure, and relaxing or resizing it with learned potentials"}, "ground_state": {"method": "r²SCAN+U+rVV10", "program": "dft", "energy_above_hull_meV_per_atom": 0}, "notes_on_the_results": {"notes": ["By their coarse meshes of k-points, the list's energies can be several meV off.", "Spins are parallel out to 3.58 Å, and opposed in all of the Fe1–Fe2 pairs at 6.13 Å and in all of the Fe2–Fe2 pairs at 6.16 Å. The spins form alternating (001) layers, 5.8 Å apart.", "This is the lowest state found from 16 collinear starts. The list's distances and energies, per Fe, are from rougher runs with fewer k-points, on the structure relaxed from parallel spins. With the two compared states relaxed and with the full k-points, this state lies 2.0 meV per Fe below parallel spins. The list leaves out further states, from +2.7 up.", "The electrons with a U may settle in several states, and this is the lowest that a search found in this cell."]}}